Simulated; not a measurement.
{"material": "amorphous SiO₂/largely crystalline HfO₂ with an oxide layer of 75% Gd and 25% Ra", "family": "dipole layers between amorphous silica and largely crystalline hafnia", "design": {"dopant": "Gd", "codopant": "Ra", "share": 25}, "added_cations_1e14_per_cm2": {"Gd": 5.44, "Ra": 1.81}, "method": "Learned potentials made this structure. NEP89 quenched the two films, and PET-MAD relaxed them, and then, with every mass set to 25 u, melted the middle of the stack at 5000 K, held it at 3200 K for 4.5 ps, cooled it to 1400 K in 9 ps and then to 100 K, and relaxed it. r²SCAN in VASP at 420 eV (PAW, Γ point, dipole correction) then relaxed it for up to 12 steps, towards 0.12 eV/Å. Atoms tagged 0 stayed where the potentials put them, and those tagged 2 moved as one body. A threshold shift is the vacuum step of a blank, which is the same stack with a layer of HfO₂, less this stack's. The learned potential is poor for open 4f shells, so it melted Y in place of Gd, and only the DFT relaxation tells the two apart. There Gd is trivalent, with its 4f electrons held in the core, so their levels are left out of the gap. Our DFT code has no PAW file of Eu, Gd or Yb with 4f in the core, so VASP calculated these cells. The undoped ones are our DFT code's.", "check_against_measurements": "This method missed its check: for six elements, differences between mean shifts were 0.32 V off, where 0.25 was allowed and predicting no change gives 0.44. That supports a large change's direction, and not its size. The other quantities are unchecked. Measured with Gd alone, in other stacks: about −0.35 V from a cap of unknown dose, though +0.11 V without the gate's silicon overlayer (Caraveo-Frescas et al., Applied Physics Letters, 2012). No measured shift was compared for Ra.", "limits": "There is no silicon channel, gate metal or fixed charge, and the layer was put at the interface by hand. The potentials have no explicit long-range electrostatics. PET-MAD's energies favour large dipoles more than r²SCAN's do, so it probably exaggerates differences between layers. The slab's free faces can set its gap. The melt's height is fixed by an assumed volume for each oxide, which the added thickness mostly repeats.", "note": "This is one small glass. Its step scatters from glass to glass by 0.6 to 1.2 V, depending on the layer, so only the mean of many is a prediction. A state's shares are of its weight inside VASP's PAW spheres, and another division would give other shares.", "zero_of_the_shifts": "The blank only adds HfO₂ to HfO₂, which should shift nothing, yet its vacuum step lies 0.26 ± 0.05 V from that of the stack with no layer, for an unknown cause. So the zero of these shifts is unsure by about that much, and those from the blank were mostly more negative than the measured ones.", "threshold_shift_of_all_cells_V": {"mean": -0.665, "standard_error": 0.073, "cells": 128, "mean_from_the_stack_with_no_layer": -0.4}, "r2SCAN": {"vacuum_step_hafnia_less_silica_eV": 0.199, "slab_gap_eV": 3.478, "highest_filled_state_shares": {"O": 0.95, "Si": 0.0, "Hf": 0.05, "Gd": 0.0, "Ra": 0.0}, "lowest_empty_state_shares": {"O": 0.34, "Si": 0.1, "Hf": 0.01, "Gd": 0.51, "Ra": 0.04}, "threshold_shift_V": -1.568, "largest_force_left_eV_per_angstrom": 0.186, "dopants": {"Gd": {"effective_coordination_number": 4.3, "oxygen_bond_angstrom": 2.22, "share_of_its_oxygens_on_Si": 0.73, "share_of_its_oxygens_on_Hf": 0.27}, "Ra": {"effective_coordination_number": 6.32, "oxygen_bond_angstrom": 2.809, "share_of_its_oxygens_on_Si": 0.33, "share_of_its_oxygens_on_Hf": 0.67}}, "Si_O_Si_bridges": 42, "oxygens_on_one_Si": 13, "O_O_bonds": 0}, "structure_from_the_learned_potentials": {"cell_angstrom": [10.5, 10.5, 29.0], "elements": "O O Si O O O O Si Si O O Si O O O Si O O Si Si Si O O Si O O O Si O O Si Si O O O O O Si Si O O O Si Si O O Si O O Si O O O O O O O O O Si O Si Si O O O O Si Si O O Si Hf O O O Hf Hf O O O Hf O Hf O Hf Hf O O Hf Hf O O O O Hf O O O O Hf Hf O Hf Hf O O O O O O O O O Hf Hf Hf Hf O O O O O Hf O O Hf O O O O Hf O O O Hf Hf O O O Hf O O O O Gd O O O O Gd O Gd Ra O O Gd Gd O Gd Ra O O", "tags": "1000101110101100011011011111001100111011010100010001010111100101000010001122121211112122222221222112121221121122111212221221111111121222112212211111111111111111111", "positions_angstrom": [[9.843, 1.392, 11.376], [0.514, 7.755, 7.806], [7.578, 5.099, 5.845], [5.448, 2.96, 7.199], [10.317, 9.187, 10.42], [6.96, 9.418, 5.627], [3.241, 0.17, 10.772], [8.828, 1.513, 12.712], [2.584, 0.516, 9.293], [1.35, 4.02, 5.26], [2.354, 6.46, 13.826], [0.034, 3.964, 6.245], [1.084, 0.94, 9.739], [2.027, 3.108, 14.352], [3.249, 5.728, 5.49], [6.077, 6.374, 8.098], [7.47, 6.648, 5.271], [10.016, 6.519, 9.695], [9.956, 0.313, 9.996], [3.808, 7.034, 6.255], [6.329, 2.763, 11.419], [7.545, 2.519, 12.467], [5.039, 7.69, 5.426], [8.674, 6.704, 13.604], [2.113, 3.868, 10.817], [8.217, 10.384, 10.267], [6.766, 2.16, 9.962], [5.529, 5.838, 11.088], [6.71, 7.757, 7.531], [0.316, 5.029, 7.436], [6.946, 0.582, 9.524], [3.002, 3.611, 15.622], [4.504, 6.445, 7.629], [2.979, 3.756, 7.332], [4.615, 8.193, 14.977], [4.483, 4.023, 15.117], [9.811, 2.232, 13.791], [4.164, 3.02, 8.156], [10.154, 7.622, 10.896], [0.946, 7.224, 11.806], [4.05, 3.232, 5.008], [2.037, 5.914, 9.11], [5.555, 2.891, 5.592], [0.927, 6.299, 13.186], [9.461, 0.794, 8.439], [3.743, 1.508, 8.564], [9.966, 0.881, 6.909], [5.816, 10.242, 10.401], [0.534, 10.145, 6.596], [2.902, 4.169, 5.74], [2.411, 9.718, 8.336], [6.216, 6.267, 9.691], [6.595, 4.036, 5.08], [6.012, 4.339, 11.516], [0.008, 2.388, 6.632], [4.891, 9.759, 12.672], [5.856, 6.994, 12.168], [3.88, 5.93, 11.026], [8.154, 5.24, 13.978], [0.559, 6.25, 8.447], [9.084, 4.483, 5.679], [4.691, 0.293, 11.461], [1.488, 8.949, 7.25], [4.253, 4.072, 9.392], [8.576, 0.774, 6.099], [6.12, 1.372, 5.417], [6.996, 5.216, 7.38], [7.029, 0.372, 6.353], [2.974, 4.942, 10.03], [2.605, 8.134, 6.364], [6.599, 0.377, 7.978], [6.583, 7.89, 5.907], [1.771, 1.896, 18.191], [2.978, 9.044, 20.346], [6.514, 5.553, 23.984], [1.595, 0.305, 22.178], [4.281, 3.756, 19.846], [2.706, 9.052, 22.46], [6.992, 5.5, 16.564], [9.372, 3.804, 21.98], [3.095, 2.277, 16.571], [1.9, 5.7, 18.406], [0.272, 9.022, 20.157], [9.523, 3.734, 19.909], [4.072, 2.055, 23.948], [1.73, 9.008, 18.754], [0.119, 0.302, 23.565], [4.125, 0.306, 21.984], [9.32, 2.055, 23.94], [2.709, 2.055, 22.469], [7.956, 5.552, 22.456], [9.319, 5.558, 23.936], [6.515, 9.048, 23.985], [5.496, 2.082, 20.092], [1.263, 2.053, 23.992], [5.37, 0.299, 23.569], [4.122, 3.802, 21.985], [2.967, 1.927, 20.258], [7.035, 2.092, 16.361], [6.841, 3.8, 22.177], [4.413, 7.315, 19.848], [5.369, 7.3, 23.563], [0.239, 5.33, 19.536], [5.37, 3.801, 23.57], [7.958, 2.052, 22.462], [8.255, 7.333, 18.388], [2.934, 5.692, 20.255], [1.592, 3.803, 22.179], [5.464, 5.552, 20.056], [5.494, 9.072, 20.097], [9.369, 7.302, 21.973], [6.842, 0.301, 22.175], [8.268, 5.56, 20.323], [7.067, 9.311, 16.613], [6.924, 2.115, 18.542], [0.117, 3.803, 23.568], [6.984, 9.114, 18.678], [2.706, 5.555, 22.462], [1.262, 5.555, 23.986], [9.374, 0.307, 21.978], [8.3, 0.372, 18.411], [4.12, 7.3, 21.978], [6.514, 2.049, 23.989], [4.355, 0.35, 19.87], [8.225, 2.046, 20.331], [8.267, 3.806, 18.373], [9.679, 0.316, 19.86], [5.667, 3.795, 18.28], [2.634, 3.794, 18.623], [5.782, 7.352, 18.212], [1.999, 4.803, 16.32], [0.117, 7.302, 23.56], [8.277, 9.082, 20.31], [1.589, 7.303, 22.168], [4.072, 9.051, 23.935], [7.956, 9.052, 22.454], [6.949, 5.522, 18.621], [5.736, 0.367, 18.301], [6.84, 7.302, 22.167], [1.264, 9.05, 23.985], [9.644, 7.259, 19.78], [9.321, 9.053, 23.93], [4.07, 5.555, 23.94], [0.573, 7.387, 18.193], [3.035, 0.14, 18.242], [1.128, 2.869, 12.334], [5.043, 1.838, 11.89], [8.23, 0.099, 13.178], [8.841, 7.351, 11.924], [10.216, 6.926, 14.145], [0.128, 3.906, 15.31], [7.697, 7.892, 14.109], [6.625, 3.917, 15.275], [4.838, 0.348, 15.808], [3.082, 7.38, 18.279], [0.408, 4.779, 12.982], [3.922, 7.67, 13.135], [7.171, 8.979, 12.181], [0.515, 0.069, 18.156], [6.333, 7.467, 15.945], [9.27, 0.118, 15.967], [0.328, 2.507, 16.844], [0.255, 2.145, 19.684]]}, "structure_after_r2SCAN": {"cell_angstrom": [10.5, 10.5, 29.0], "elements": "O O Si O O O O Si Si O O Si O O O Si O O Si Si Si O O Si O O O Si O O Si Si O O O O O Si Si O O O Si Si O O Si O O Si O O O O O O O O O Si O Si Si O O O O Si Si O O Si Hf O O O Hf Hf O O O Hf O Hf O Hf Hf O O Hf Hf O O O O Hf O O O O Hf Hf O Hf Hf O O O O O O O O O Hf Hf Hf Hf O O O O O Hf O O Hf O O O O Hf O O O Hf Hf O O O Hf O O O O Gd O O O O Gd O Gd Ra O O Gd Gd O Gd Ra O O", "tags": "1000101110101100011011011111001100111011010100010001010111100101000010001122121211112122222221222112121221121122111212221221111111121222112212211111111111111111111", "positions_angstrom": [[9.822, 1.405, 11.337], [0.514, 7.755, 7.806], [7.578, 5.099, 5.845], [5.448, 2.96, 7.199], [10.328, 9.21, 10.346], [6.96, 9.418, 5.627], [3.208, 0.214, 10.776], [8.846, 1.55, 12.704], [2.567, 0.53, 9.29], [1.35, 4.02, 5.26], [2.266, 6.63, 13.892], [0.034, 3.964, 6.245], [1.066, 0.959, 9.698], [2.205, 3.077, 14.168], [3.249, 5.728, 5.49], [6.077, 6.374, 8.098], [7.47, 6.648, 5.271], [10.017, 6.499, 9.668], [9.944, 0.328, 9.988], [3.808, 7.034, 6.255], [6.353, 2.829, 11.384], [7.537, 2.534, 12.462], [5.039, 7.69, 5.426], [8.618, 6.705, 13.364], [2.048, 3.834, 10.578], [8.199, 10.393, 10.244], [6.823, 2.216, 9.931], [5.499, 5.873, 11.079], [6.71, 7.757, 7.531], [0.316, 5.029, 7.436], [6.946, 0.631, 9.517], [3.291, 3.501, 15.365], [4.504, 6.445, 7.629], [2.979, 3.756, 7.332], [4.708, 8.195, 14.92], [4.745, 4.007, 14.863], [9.866, 2.253, 13.752], [4.164, 3.02, 8.156], [10.164, 7.652, 10.828], [0.939, 7.278, 11.763], [4.05, 3.232, 5.008], [2.07, 5.977, 9.046], [5.555, 2.891, 5.592], [0.899, 6.351, 13.161], [9.461, 0.794, 8.439], [3.743, 1.508, 8.564], [9.966, 0.881, 6.909], [5.77, 10.335, 10.354], [0.534, 10.145, 6.596], [2.902, 4.169, 5.74], [2.411, 9.718, 8.336], [6.196, 6.302, 9.681], [6.595, 4.036, 5.08], [6.033, 4.39, 11.458], [0.008, 2.388, 6.632], [4.89, 9.897, 12.673], [5.785, 7.065, 12.115], [3.848, 5.902, 10.998], [7.995, 5.264, 13.542], [0.559, 6.25, 8.447], [9.084, 4.483, 5.679], [4.668, 0.385, 11.437], [1.488, 8.949, 7.25], [4.29, 4.104, 9.346], [8.576, 0.774, 6.099], [6.12, 1.372, 5.417], [6.996, 5.216, 7.38], [7.029, 0.372, 6.353], [2.974, 4.954, 9.957], [2.605, 8.134, 6.364], [6.599, 0.377, 7.978], [6.583, 7.89, 5.907], [2.442, 1.704, 17.966], [3.667, 8.874, 20.012], [7.223, 5.39, 23.633], [2.304, 0.142, 21.827], [4.988, 3.613, 19.509], [3.415, 8.888, 22.109], [7.628, 5.404, 16.266], [10.081, 3.64, 21.629], [3.492, 2.107, 16.205], [2.562, 5.532, 18.13], [0.957, 8.862, 19.847], [10.203, 3.553, 19.571], [4.781, 1.892, 23.598], [2.402, 8.836, 18.45], [0.828, 0.138, 23.214], [4.834, 0.142, 21.633], [10.029, 1.891, 23.589], [3.418, 1.891, 22.118], [8.665, 5.389, 22.105], [10.028, 5.394, 23.585], [7.224, 8.884, 23.634], [6.169, 1.953, 19.747], [1.972, 1.89, 23.641], [6.079, 0.136, 23.218], [4.831, 3.638, 21.634], [3.648, 1.755, 19.915], [7.644, 1.961, 16.09], [7.55, 3.637, 21.826], [5.081, 7.138, 19.549], [6.078, 7.136, 23.212], [0.909, 5.138, 19.208], [6.079, 3.638, 23.219], [8.667, 1.888, 22.111], [8.925, 7.153, 18.111], [3.627, 5.523, 19.942], [2.301, 3.64, 21.828], [6.155, 5.364, 19.737], [6.164, 8.905, 19.779], [10.078, 7.138, 21.622], [7.551, 0.138, 21.824], [8.964, 5.368, 19.992], [7.551, 9.037, 16.356], [7.603, 1.951, 18.207], [0.826, 3.639, 23.217], [7.645, 8.944, 18.377], [3.415, 5.391, 22.112], [1.97, 5.392, 23.635], [10.082, 0.143, 21.626], [8.963, 0.176, 18.094], [4.829, 7.137, 21.628], [7.224, 1.886, 23.638], [5.048, 0.189, 19.548], [8.903, 1.903, 19.97], [8.985, 3.673, 17.992], [10.36, 0.136, 19.52], [6.353, 3.646, 17.905], [3.361, 3.636, 18.294], [6.448, 7.149, 17.995], [2.355, 4.67, 16.162], [0.826, 7.139, 23.209], [8.978, 8.913, 19.979], [2.298, 7.14, 21.817], [4.781, 8.887, 23.584], [8.665, 8.888, 22.104], [7.65, 5.37, 18.316], [6.437, 0.218, 18.042], [7.549, 7.138, 21.816], [1.973, 8.886, 23.634], [10.323, 7.098, 19.471], [10.03, 8.89, 23.579], [4.779, 5.392, 23.589], [1.251, 7.222, 17.933], [3.724, -0.016, 17.935], [1.169, 2.906, 12.254], [5.025, 1.939, 11.785], [8.27, 0.125, 13.148], [8.816, 7.397, 11.755], [10.112, 6.941, 14.011], [0.31, 3.774, 15.456], [7.69, 7.914, 13.893], [6.926, 3.792, 15.088], [5.379, 0.272, 15.598], [3.766, 7.198, 17.964], [0.488, 4.817, 12.906], [3.878, 7.788, 13.12], [7.152, 9.042, 12.096], [1.205, -0.1, 17.872], [6.505, 7.288, 15.747], [9.764, -0.104, 15.668], [0.845, 2.319, 16.752], [0.941, 1.96, 19.44]]}, "run_times": ["melt and quench of 2 cells with the learned potential PET-MAD, 64 runs (163 atoms): 2,218 to 5,334 s each on 4 vCPUs (AMD EPYC, Intel Xeon).", "r²SCAN relaxation in VASP, 128 runs (163 atoms): 1,166 to 4,806 s each on 16 vCPUs (AMD EPYC, Intel Xeon).", "HSE06 single point in VASP, 4 runs (163 atoms): 1,309 to 2,585 s each on 16 vCPUs (AMD EPYC, Intel Xeon)."]}